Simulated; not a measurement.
{"formula": "Pt4InBi12", "space_group": "Im-3", "property": "relaxed structure and formation energy", "method": {"name": "r²SCAN+rVV10", "program": "dft"}, "notes": ["A learned potential took the relaxation's first steps, and DFT finished it. No distortion of lower symmetry was looked for, except any that an order of spins or orbitals brings, so the crystal may be unstable against one.", "The values with spin–orbit coupling rest on a further run, with no atom moved. All the others leave it out. In our tests on four compounds of Pb, formation energies lay 0.12 eV per atom below measured enthalpies on average without the coupling, and 0.03 below with it.", "The hull is built from a list of measured and predicted phases of these elements, in the same method. Most of those were relaxed by a learned potential and then loosely by DFT, which in a few left the potential's cell as it was.", "In our tests the cohesive energies of 22 transition metals missed by 0.4 eV per atom on average, and a compound carries its elements' errors in proportion.", "Without spin–orbit coupling, which lowers free atoms of Tl, Pb, Bi and Po, the cohesive energy is too high.", "The states at the Fermi level are averaged over about 0.1 eV.", "The formation energy is relative to fcc Pt, fcc In and rhombohedral Bi.", "Our list of phases has no other structure of this formula, so none was compared."], "structure": {"cell": {"a": 9.885}, "sites": [["Pt", "8c", 0.25, 0.25, 0.25], ["In", "2a", 0, 0, 0], ["Bi", "24g", 0, 0.157, 0.3376]], "relaxed_in": "r²SCAN+rVV10", "before_relaxation": {"source": "a calculated one from the Alexandria database", "space_group": "Im-3", "cell": {"a": 10.007}, "sites": [["Pt", "8c", 0.25, 0.25, 0.25], ["In", "2a", 0, 0, 0], ["Bi", "24g", 0, 0.1573, 0.3369]]}}, "values": {"formation_energy_eV_per_atom": -0.156, "energy_above_hull_meV_per_atom": 65, "cohesive_energy_eV_per_atom": 3.55, "band_gap_eV": 0.0, "states_at_fermi_level_per_eV_per_atom": 0.44, "unenhanced_sommerfeld_coefficient_mJ_per_K2_per_mol_of_atoms": 1.03, "density_g_per_cm3": 11.7, "volume_Å3_per_atom": 28.41, "magnetic_order": "none", "formation_energy_with_spin_orbit_eV_per_atom": -0.08, "band_gap_with_spin_orbit_eV": 0.0, "states_at_fermi_level_with_spin_orbit_per_eV_per_atom": 0.5, "dimensions_of_bonding": 3, "is_polar": false, "nearest_neighbours_Å": {"Pt–Bi": 2.78, "In–Bi": 3.68}, "neighbours": {"Pt": "6 Bi at 2.78 Å [octahedron, angles 85 to 95°]", "In": "12 Bi at 3.68 Å [distorted icosahedron]", "Bi": "2 Pt at 2.78 Å (126° apart), 2 Bi at 3.10 and 3.21 Å and 1 In at 3.68 Å"}, "lowest_mixture_of_other_formulas": [{"formula": "PtBi2", "space_group": "Pbca", "share_of_atoms": 0.618, "formation_energy_eV_per_atom": -0.274, "structure_is_from": "the Materials Project"}, {"formula": "Bi", "share_of_atoms": 0.294}, {"formula": "PtIn2", "space_group": "Fm-3m", "share_of_atoms": 0.088, "formation_energy_eV_per_atom": -0.588, "structure_is_from": "the Materials Project"}], "energy_above_that_mixture_meV_per_atom": 65}, "notes_on_the_results": {"notes": ["No lower state came from starting with parallel or opposed spins."], "on_the_method": {"known_error": "On compounds with a large volume per atom in our tests, it missed measured formation enthalpies by 0.06 eV per atom and volumes by 1.7% on average. Its competing phases and elements may have used any of our builds. Put on one zero, their energies agreed within 0.13 meV per atom in nine of ten, but about one magnetic run in fifty ended in another state."}}, "run_times": {"relaxation_and_ground_state": ["The learned potential PET-MAD, first guess at the structure, which DFT may not use (17 atoms): 13 s on 4 vCPUs (Intel Xeon).", "r²SCAN+rVV10 single point, 2 runs (17 atoms): 14 s (4×4×4 k-mesh, light settings) and 37 s (3×3×3 k-mesh, spin-polarised) on 4 vCPUs (Intel Xeon).", "r²SCAN+rVV10 single point, 5 runs (spin-polarised, light settings): from 4 s to 25 s (both of those: 17 atoms, 4×4×4 k-mesh) on 16 vCPUs, summing to 75 s.", "r²SCAN+rVV10 relaxation, 2 runs (17 atoms): 14 s (6×6×6 k-mesh, 3 steps) and 20 s (5×5×5 k-mesh, 6 steps) on 16 vCPUs (Intel Xeon).", "r²SCAN+rVV10 single point with band energies (17 atoms, 5×5×5 k-mesh, bands at 35 k-points): 6 s on 16 vCPUs (AMD EPYC).", "r²SCAN+rVV10 single point with density of states (17 atoms, 4×4×4 k-mesh, 8×8×8 k-mesh for the density of states): 15 s on 16 vCPUs (Intel Xeon).", "r²SCAN+rVV10+SOC single point with density of states (17 atoms, 4×4×4 k-mesh, 8×8×8 k-mesh for the density of states): 31 s on 16 vCPUs (Intel Xeon).", "Together these used 47 vCPU-minutes."]}}